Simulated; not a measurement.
{"film": "amorphous Al₂SiO₅", "guest": "Tl", "method": "Plane-wave PAW DFT in our DFT code, at Γ, in fixed periodic cells with one added atom of the guest. Many starts were proposed by a learned potential, and r²SCAN found every structure here, with a cutoff of 330 eV, coarse grids and a held total spin. Energies are single points at those structures, with a free spin and the program's search for lower electronic states, in r²SCAN, r²SCAN+rVV10 and PBEsol at 570 eV, and in HSE06 and DD-PBE0 at 510 eV. (The cutoffs are smooth, and the program's warnings quote their upper ends, 10% higher.) Another method may prefer another site, spin or path than r²SCAN's. DD-PBE0 is PBE0 with 1/ε∞ of exact exchange, here 0.39. A full shell with a wide gap was tested for a magnetic state only in r²SCAN. There is no spin–orbit coupling, and no thermal or zero-point term. A cell's highest filled and lowest empty Kohn–Sham levels are given where they lie at the guest, shifted for its images, which can put them outside the gap.", "cells": "The film is modelled by 6 periodic cells, with no surface, which were chosen from 8 for a low energy, a wide gap and few dangling bonds. First the learned potential PET-MAD-S 1.6 quenched them from the melt at a median rate of about 70 K/ps, with springs to keep hot anions from pairing. r²SCAN, in an earlier build of our DFT code, then aged each by keeping whichever of over 100 local disturbances lowered it, and r²SCAN+rVV10 relaxed it to zero stress. This record uses 2 of them.", "check_against_measurements": "We found no measured energy of solution or charge level to check these against. Ten ions' bonds in silica, two silicate glasses and As₂Se₃ were a mean of 3.7% from those in X-ray absorption, and mostly too long, which missed our mark of 3%. The measured ions have compensating charges nearby, which these lack, and six are in a glass of another composition.", "known_errors": "Cells scatter by a median 0.14 eV, and in 10 trials another seed's first search moved the stablest energy by a mean of 0.15 eV (each about 6% of a typical one), and at worst by 0.65 eV. In cells four times as large, 9 energies at charge +1 moved by a mean of 0.02 eV (about 1%), 16 at +2 by 0.10 eV (2%), and 10 at higher charges by 0.25 eV (5%), and at worst by 0.53 eV. About a tenth of charged sites have a potential that is centred away from the guest, and can be further off. VASP's r²SCAN, at the same structures, differed from 21 energies of solution by a mean of 0.04 eV (1.5%). A search twice as hard found a site over 0.1 eV lower for 16 of 81 charges, and ended that much higher for 3. Real films have rarer and deeper sites, and other defects, than a few small cells do, and their density may differ.", "film_alone": {"atoms_in_a_cell": {"Al": 28, "O": 70, "Si": 14}, "density_g_per_cm3": 2.85, "r²SCAN_permittivity_at_Γ_as_a_median_of_three_cells": {"static": 6.53, "optical": 2.55}, "gap_at_Γ_eV": {"r²SCAN": 4.64, "r²SCAN+rVV10": 4.55, "PBEsol": 3.92, "HSE06": 5.75, "DD-PBE0": 7.94}}, "definitions": "An energy of solution is that of moving one atom from its own crystal (hcp Tl, relaxed in each semilocal method on a dense mesh), or from the vacuum, to the lowest site found in a cell. Any electrons go to or from the middle of that method's gap. A real contact sets another Fermi level, and each eV higher adds the charge × 1 eV, so a negative energy needn't mean that the metal dissolves. A charge is the whole cell's, and needn't be the guest's oxidation state. Its images are corrected by Kumagai and Oba's scheme. Charges from 0 to +3 were tried. A learned potential relaxed over 100 starts in a cell, in its voids and its bonds, and at each charge r²SCAN relaxed the lowest few and some others. In cell 1 r²SCAN also started from low sites found there for Sb and Nb. In cell 2 r²SCAN also started from low sites found there for Ca, V and Bi. The guest replaces no atom, so a slow reaction with the film could end lower. A charge has values only if r²SCAN leaves no loose electron, hole or spin in the film in at least half of the cells, though the film's own bonds may take up or give a pair of electrons. A level under 0 or over the gap lies in a band. Two of the film's atoms count as bonded up to 0.33 Å over their covalent radii's sum, unless both are Si, Ge, B or P and they share two or more N, O or C neighbours. A bond is listed as broken or made only if their distance also changes by over 0.5 Å, and a metal's contacts with metals, Si or Ge aren't listed.", "stablest_charge_at_mid-gap": {"r²SCAN": "+1", "r²SCAN+rVV10": "+1", "PBEsol": "+1", "HSE06": "+1", "DD-PBE0": "+1"}, "its_mean_energy_of_solution_eV": {"from_its_crystal": {"r²SCAN": 0.14, "r²SCAN+rVV10": -0.1, "PBEsol": 0.21}, "from_the_free_atom": {"r²SCAN": -1.95, "r²SCAN+rVV10": -2.45, "PBEsol": -2.17, "HSE06": -1.78, "DD-PBE0": -2.06}}, "references'_moments_μB": {"the_free_atom": 1.0}, "mean_charge_levels_over_the_valence_edge_eV": {"r²SCAN": {"+3/+1": 0.13, "+1/0": 4.21}, "r²SCAN+rVV10": {"+3/+1": 0.14, "+1/0": 4.19}, "PBEsol": {"+3/+1": 0.01, "+1/0": 3.81}, "HSE06": {"+3/+1": 1.0, "+1/0": 5.07}, "DD-PBE0": {"+3/+1": 2.28, "+1/0": 6.39}}, "methods_agree_on": {"the_stablest_charge": true, "the_sign_from_its_crystal": false, "the_sign_from_the_free_atom": true}, "by_charge": {"0": {"mean_from_its_crystal_eV": {"r²SCAN": 2.03, "r²SCAN+rVV10": 1.82, "PBEsol": 2.06}, "mean_from_the_free_atom_eV": {"r²SCAN": -0.05, "r²SCAN+rVV10": -0.53, "PBEsol": -0.32, "HSE06": 0.42, "DD-PBE0": 0.37}, "r²SCAN_lowest_sites": {"cell 1": {"from_its_crystal_eV": 2.27, "film's_bonds_changed": "none", "neighbours_Å": "O 2.51, O 2.62, O 2.70", "guest's_Bader_charge_e": 0.81, "cell's_moment_μB": 1.0, "atoms_within_3.6_Å_of_the_guest_xyz": "O 0.53 -1.93 -1.52; O 0.22 -0.88 2.46; O -0.88 2.54 0.17; O 2.42 1.16 -0.49; O -2.26 0.15 1.58; O -1.68 -0.74 -2.30; O 2.21 0.69 2.01; Si -0.40 -1.59 -2.80; Si 1.15 0.32 3.14; Si 2.74 1.80 0.95; Al -2.90 -1.44 1.27; Si 0.48 3.52 0.18; Si -1.86 2.88 -1.07"}, "cell 2": {"from_its_crystal_eV": 1.79, "film's_bonds_changed": {"broken": {"Si–O": 1}, "made": {"Al–O": 1, "Si–O": 1}}, "neighbours_Å": "O 2.33, Al 2.97", "guest's_Bader_charge_e": 0.33, "cell's_moment_μB": 1.0, "guest's_Hirshfeld_moment_μB": 0.38, "highest_filled_level": {"over_the_film's_valence_edge_eV": 3.39, "share_on_the_guest": 0.36}, "atoms_within_3.6_Å_of_the_guest_xyz": "O 1.12 -0.45 -1.99; O -0.04 -2.70 0.52; O -0.53 2.84 0.35; Al 1.84 0.22 2.33; O -2.87 1.18 0.29; O 1.12 -1.49 2.57; O 1.33 2.07 2.29; Si 1.19 -2.77 1.54; Al -1.79 -2.85 0.85; Al 1.04 3.21 0.83; O -2.80 -0.13 -2.06"}}}, "+1": {"mean_from_its_crystal_eV": {"r²SCAN": 0.14, "r²SCAN+rVV10": -0.1, "PBEsol": 0.21}, "mean_from_the_free_atom_eV": {"r²SCAN": -1.95, "r²SCAN+rVV10": -2.45, "PBEsol": -2.17, "HSE06": -1.78, "DD-PBE0": -2.06}, "r²SCAN_lowest_sites": {"cell 1": {"from_its_crystal_eV": 0.35, "charge_correction_in_that_eV": 0.29, "film's_bonds_changed": "none", "neighbours_Å": "O 2.50, O 2.64, O 2.69, O 2.69", "guest's_Bader_charge_e": 0.82, "cell's_moment_μB": 0, "highest_filled_level": {"over_the_film's_valence_edge_eV": -0.24, "share_on_the_guest": 0.41}, "atoms_within_3.6_Å_of_the_guest_xyz": "O 0.47 -1.97 -1.47; O 0.27 -0.87 2.48; O -0.86 2.54 0.20; O 2.43 1.02 -0.53; O -2.23 0.16 1.60; O -1.72 -0.74 -2.19; O 2.26 0.67 2.01; Si -0.46 -1.59 -2.73; Si 2.77 1.72 0.88; Si 1.19 0.35 3.15; Al -2.80 -1.46 1.38; Si 0.50 3.51 0.21; Si -1.88 2.88 -1.02"}, "cell 2": {"from_its_crystal_eV": -0.08, "charge_correction_in_that_eV": 0.23, "film's_bonds_changed": {"broken": {"Al–O": 1, "Si–O": 1}, "made": {"Si–O": 1}}, "neighbours_Å": "O 2.59, O 2.62", "guest's_Bader_charge_e": 0.8, "cell's_moment_μB": 0, "highest_filled_level": {"over_the_film's_valence_edge_eV": -0.2, "share_on_the_guest": 0.4}, "atoms_within_3.6_Å_of_the_guest_xyz": "O -2.21 -1.03 -0.87; O 0.01 -1.61 -2.07; O 0.28 -1.59 2.32; O 0.95 1.55 -2.16; O 2.13 0.12 1.97; O 1.45 2.44 0.91; O -1.21 2.53 1.20; O 2.97 0.81 -0.45; Si 2.64 1.32 1.03; O 1.15 -2.92 0.00; Al -1.70 -1.36 -2.51; Si -3.35 -0.13 -0.25; Si 1.02 -2.78 -1.61; O -1.35 0.41 -3.08; O -3.06 1.48 -0.34; Si 0.10 3.35 0.81; O -3.17 -0.14 1.39; Al 0.17 -3.19 1.44; Si 1.85 -1.22 2.75"}}}, "+2": {"mean_from_its_crystal_eV": {"r²SCAN": 2.39, "r²SCAN+rVV10": 2.09, "PBEsol": 2.17}, "mean_from_the_free_atom_eV": {"r²SCAN": 0.31, "r²SCAN+rVV10": -0.26, "PBEsol": -0.21, "HSE06": 0.28, "DD-PBE0": -0.07}, "r²SCAN_lowest_sites": {"cell 1": {"from_its_crystal_eV": 2.4, "charge_correction_in_that_eV": 1.0, "film's_bonds_changed": {"broken": {"Al–O": 6, "Si–O": 1}, "made": {"Al–O": 6, "Si–O": 1}}, "neighbours_Å": "O 2.33, O 2.35, O 2.36, O 2.56", "guest's_Bader_charge_e": 1.21, "cell's_moment_μB": 1.0, "guest's_Hirshfeld_moment_μB": 0.42, "highest_filled_level": {"over_the_film's_valence_edge_eV": -0.34, "share_on_the_guest": 0.39}, "lowest_empty_level": {"over_the_film's_valence_edge_eV": 0.41, "share_on_the_guest": 0.41}, "atoms_within_3.6_Å_of_the_guest_xyz": "O 1.97 -0.33 1.19; O -0.39 1.93 1.28; O 0.16 1.99 -1.26; O 0.82 -2.36 -0.57; O -2.88 -0.19 -0.05; O 0.37 -1.98 2.19; O -0.04 0.02 -3.02; Al 0.55 3.04 0.16; Al 1.99 -2.26 1.03; Si 0.32 1.63 -2.83; O -1.86 -1.98 -1.92; O 2.32 2.34 0.48; Al -0.87 -3.10 -0.85; Si -1.21 -2.35 2.12; O -2.20 -1.05 2.36; O -1.59 -3.00 0.71; Si -0.27 1.85 2.93; O 0.49 0.61 3.47"}, "cell 2": {"from_its_crystal_eV": 2.38, "charge_correction_in_that_eV": 0.94, "film's_bonds_changed": {"broken": {"Si–O": 1}, "made": {"Si–O": 1}}, "neighbours_Å": "O 2.22, O 2.51, O 2.61, O 2.70", "guest's_Bader_charge_e": 1.17, "cell's_moment_μB": 1.0, "guest's_Hirshfeld_moment_μB": 0.38, "highest_filled_level": {"over_the_film's_valence_edge_eV": -0.67, "share_on_the_guest": 0.37}, "lowest_empty_level": {"over_the_film's_valence_edge_eV": 0.08, "share_on_the_guest": 0.38}, "atoms_within_3.6_Å_of_the_guest_xyz": "O 1.26 -0.61 -1.72; O -0.08 -2.36 0.84; O -0.28 2.52 0.61; O -2.48 0.95 0.50; O 1.83 -1.06 1.87; O -2.49 -0.28 -1.75; Si 1.36 -2.57 1.55; Al -1.98 2.64 0.84; Al 0.51 -0.85 -3.36; O 1.62 1.92 2.49; Al 1.27 3.12 1.07; Al -3.22 -0.18 1.60"}}}, "+3": {"mean_from_its_crystal_eV": {"r²SCAN": 4.5, "r²SCAN+rVV10": 4.16, "PBEsol": 4.11}, "mean_from_the_free_atom_eV": {"r²SCAN": 2.42, "r²SCAN+rVV10": 1.81, "PBEsol": 1.73, "HSE06": 1.97, "DD-PBE0": 1.32}, "r²SCAN_lowest_sites": {"cell 1": {"from_its_crystal_eV": 4.18, "charge_correction_in_that_eV": 1.62, "film's_bonds_changed": {"broken": {"Al–O": 6, "Si–O": 1}, "made": {"Al–O": 5, "Si–O": 1}}, "neighbours_Å": "O 2.09, O 2.19, O 2.26, O 2.48, O 2.49, O 2.57", "guest's_Bader_charge_e": 1.66, "cell's_moment_μB": 0, "lowest_empty_level": {"over_the_film's_valence_edge_eV": 1.16, "share_on_the_guest": 0.38}, "atoms_within_3.6_Å_of_the_guest_xyz": "O 0.47 -0.48 1.98; O -0.60 0.36 -2.08; O 1.43 -1.11 -1.34; O -0.83 -2.32 0.26; O -1.28 2.09 -0.44; O 0.80 2.06 1.32; Si -1.85 1.45 -1.84; Al 0.55 -0.74 -2.87; Al -0.94 2.71 1.17; Al 1.68 0.93 2.44; Al 0.36 -2.47 1.93; O 2.13 -2.28 1.05; O -2.00 1.67 2.11; O 3.09 0.25 1.42; O -3.05 0.43 -1.66; Al -0.26 -3.37 -1.07; O -0.46 -2.48 -2.55"}, "cell 2": {"from_its_crystal_eV": 4.83, "charge_correction_in_that_eV": 2.11, "film's_bonds_changed": {"broken": {"Al–O": 2, "Si–O": 1}, "made": {"Si–O": 1}}, "neighbours_Å": "O 2.10, O 2.17, O 2.36, O 2.42, O 2.50", "guest's_Bader_charge_e": 1.7, "cell's_moment_μB": 0, "lowest_empty_level": {"over_the_film's_valence_edge_eV": 0.54, "share_on_the_guest": 0.38}, "atoms_within_3.6_Å_of_the_guest_xyz": "O 1.24 -0.54 -1.61; O -1.81 0.64 1.01; O -0.08 -2.23 0.77; O -0.01 2.37 0.50; O 1.77 -0.79 1.58; O -2.32 -0.18 -1.62; Al -1.70 2.43 0.94; Si 1.40 -2.39 1.46; Al 0.56 -0.87 -3.30; Al -3.00 -0.38 1.78; Al 1.47 3.09 1.06"}}}}, "doubts": ["Some of these results are doubtful; see the notes after them."], "notes_on_the_results": {"doubts": ["At charge 0 in cell 1, in r²SCAN, r²SCAN+rVV10, PBEsol, HSE06 and DD-PBE0, an electron lies in the film, away from the guest."]}, "run_times": ["the guest's starting places, by geometry alone, 2 runs: 7 to 8 s each on 4 vCPUs (AMD EPYC 9755).", "relaxations with a learned potential, and not DFT, 16 runs (113 atoms): 6 to 25 s each on one shared H100.", "relaxations at each charge, in r²SCAN at the searches' cutoff, in our DFT code, 2 runs (113 atoms): 58 to 85 s each on one H100.", "relaxations at each charge, in r²SCAN at the searches' cutoff, in our DFT code, 8 runs (113 atoms): 225 to 667 s each on 4 vCPUs (AMD EPYC 9755).", "relaxations of the film with the guest taken out, in r²SCAN at the searches' cutoff, in our DFT code, 3 runs (112 atoms): 126 to 384 s each on 4 vCPUs (AMD EPYC 9755).", "single points in r²SCAN, with the search for lower states, in our DFT code, 3 runs (112 atoms): 51 to 181 s each on 8 vCPUs (AMD EPYC 9755).", "single points in r²SCAN, then r²SCAN+rVV10, then PBEsol, with the search for lower states, in our DFT code, 10 runs (112 to 113 atoms): 40 to 266 s each on 8 vCPUs (AMD EPYC, AMD EPYC 9755).", "single points in HSE06, then DD-PBE0, with the search for lower states, in our DFT code, 2 runs (112 atoms): 13 to 15 s each on one H200.", "single points in HSE06, then DD-PBE0, with the search for lower states, in our DFT code, 8 runs (113 atoms): 15 to 29 s each on one H100.", "the free atom in r²SCAN, in our DFT code (1 atoms): 1,729 s on 8 vCPUs (Intel Xeon).", "the free atom in r²SCAN+rVV10, in our DFT code (1 atoms): 663 s on 8 vCPUs (AMD EPYC).", "the free atom in PBEsol, in our DFT code (1 atoms): 1,357 s on 8 vCPUs (Intel Xeon).", "the free atom in HSE06, in our DFT code (1 atoms): 475 s on 8 vCPUs (Intel Xeon).", "the free atom in DD-PBE0, in our DFT code (1 atoms): 414 s on 8 vCPUs (AMD EPYC 9755).", "the guest's own crystal, relaxed in r²SCAN, in our DFT code (2 atoms): 27 s on 8 vCPUs (AMD EPYC).", "the guest's own crystal, relaxed in r²SCAN+rVV10, in our DFT code (2 atoms): 35 s on 8 vCPUs (Intel Xeon).", "the guest's own crystal, relaxed in PBEsol, in our DFT code (2 atoms): 21 s on 8 vCPUs (Intel Xeon)."]}